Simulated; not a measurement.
{"subject": "Diffusion of one Ag adatom on bare TiN(111), ending in Ti", "series": ["Adatoms on bare TiN(111), ending in Ti, in which the adatom changes", "Ag adatoms on bare faces of compounds and semiconductors, in which the substrate changes"], "substrate": "The cell has Ti₄₈N₃₆O₁₂ and one adatom, in 10.35 × 10.35 Å at 120°, and is 23.7 Å high. The slab was cut from the bulk crystal, with 7 atomic layers, of which 4 are Ti. The lowest 3 are held at the bulk's places. A held layer of O covers its back. Its lattice constants are r²SCAN+rVV10's. This slab's lowest state is magnetic in r²SCAN+rVV10, and more weakly so in RPBE, which wasn't checked against a measurement. In rev-vdW-DF2 the slab's moments of over 0.3 μB are all parallel. The clean slab was relaxed in each semilocal method, also from one random shake, which found nothing lower by over 0.02 eV.", "method": {"rev-vdW-DF2": "Plane-wave PAW in the DFT code, with a cutoff of 510 eV (the middle of a smooth one), 3 × 3 k-points centred on Γ, Gaussian smearing of 0.15 eV extrapolated to zero, and a dipole correction. Spin is collinear, with a free moment. Each site and saddle is converged to 0.03 eV/Å on DFT's own forces, and each saddle's DFT curvature along its path is negative or nearly zero, unless a doubt says otherwise. Forces had an SCF tolerance of 1e-6 eV an atom, which is looser than the default. Each energy had the default, and the program's search for lower electronic states. In a magnetic slab that search keeps the order of the slab's moments.", "r²SCAN+rVV10": "Converged in the same way in the same cell, with a cutoff of 570 eV. Its points began at rev-vdW-DF2's, and it had no search of its own for other sites or paths.", "RPBE": "Converged in the same way in the same cell, with a cutoff of 510 eV. Its points began at rev-vdW-DF2's, and it had no search of its own for other sites or paths.", "search": "The learned potential PET-MAD-S v1.6.0, corrected to this case's 16 rev-vdW-DF2 points, proposed the structures. From 6 unlike places it found 2 sites and traced 1 path between sites. Exchange with the surface's atoms isn't covered. Every energy here is DFT's, but which sites a saddle joins, and the stability of each point in other directions, rest on that corrected potential.", "left_out": "The energies have no zero-point or thermal part, and no spin–orbit coupling. The cell is neutral, and the surface has no defects but those named."}, "known_errors": ["Against 87 measured barriers on flat faces, mostly of metals, r²SCAN+rVV10's median error is 26% (0.08 eV), more often too high than too low, which misses our mark of 20%. Between cases that share an adatom or a substrate and differ by over 0.1 eV, it has the right order in 169 of 186 pairs, with a mean error of 47% of the mean difference. The measurements have errors too, and those of different laboratories sometimes differ severalfold. Only 9 of them aren't on metals (Ge(001), Si(001), TiO2(110), graphene), and there the median error is 31% (0.09 eV), or 26% in PBEsol.", "Against 26 measured adsorption energies of metal atoms, nearly all on metals, r²SCAN+rVV10's median error is 26% (0.53 eV; always guessing the measured median gives 15%), and it binds too strongly in 21. That misses our mark of 10%.", "A harder search from other starts, begun on another potential, was made for 19 random cases of this sort (4 slower ones, on the less symmetric faces above all, had not ended, and may do worse). It changed 1 of 18 barriers by over 0.03 eV (+0.12 eV), and 3 more had a value in only one of the searches. Rearranged structures are only met by chance, and it met one over 0.1 eV below the usual search's lowest in 4 of those cases. In one its lowest site was 0.1 eV (3%) lower.", "Thicker or wider slabs of this sort weren't tried with an adatom."], "meanings": "An adsorption energy is from the clean slab and the free atom, and is negative where the atom binds. A barrier for hopping is the highest saddle on the lowest route that was found from the adatom's lowest site to a copy of it, less that site's energy. A structure counts as rearranged, and not as a site, if an atom of the slab has left its place, or if the adatom lies over 2 Å below where it would touch the slab from above (by covalent radii).", "doubts": ["Some of these results are doubtful; see the notes after them."], "energies_eV": {"barrier for hopping, in the easiest direction": {"rev-vdW-DF2": 0.082, "r²SCAN+rVV10": 0.075, "RPBE": 0.064}, "adsorption energy": {"rev-vdW-DF2": -3.078, "r²SCAN+rVV10": -3.228, "RPBE": -2.497}}, "agreement_between_methods": ["The barrier for hopping spans 0.018 eV among these 3 methods, or 24% of their mean size.", "The adsorption energy spans 0.731 eV among these 3 methods, or 25% of their mean size.", "They agree on the sign of each energy that more than one of them gives."], "rates_per_second": {"about": "At 25, 100, 250 and 400 °C, for crossing one copy of that saddle from the site that its barrier counts from, by transition-state theory with no tunnelling or recrossing. Every method takes rev-vdW-DF2's prefactors, which treat the adatom alone, on a held slab, as a quantum harmonic oscillator. The prefactors haven't been checked against measurements, and an error of 0.1 eV in a barrier changes a rate 49-fold at 25 °C and 5.6-fold at 400 °C.", "hopping, in the easiest direction": {"prefactor": "1.1e12, 1.1e12, 1.1e12, 1.1e12 (from vibrations of 1.4, 1.6 and 3.6 THz at the site, and 2.0 and 3.6 THz across the saddle)", "note": "The barrier is under 3 kT from 25 °C in r²SCAN+rVV10 and RPBE, and from 100 °C in rev-vdW-DF2. The motion is then no longer by separate hops, and the rate is only a scale.", "rev-vdW-DF2": "4.4e10, 8.4e10, 1.7e11, 2.6e11", "r²SCAN+rVV10": "5.8e10, 1.0e11, 2.0e11, 2.9e11", "RPBE": "8.9e10, 1.5e11, 2.6e11, 3.6e11", "fastest_over_slowest": "2, 1.8, 1.5, 1.4"}}, "routes_in_rev-vdW-DF2": {"barrier for hopping, in the easiest direction": "Routes of this height span the whole plane. On the corrected potential one of them has 2 moves, of 1.7 and 1.7 Å, and advances by (-2.6, 1.5) Å."}, "sites_and_saddles_in_rev-vdW-DF2": {"lowest site": {"nearest_neighbours_A": "2 Ti at 2.75, 1 Ti at 2.78", "height_over_the_clean_slab's_outermost_atom_A": 2.13, "most_displaced_atom_of_the_slab": "Ti, by 0.02 Å", "adatom's_Bader_charge_e": -0.63, "adatom's_Hirshfeld_moment_muB_along_the_top_layer's": 0.08, "change_in_the_work_function_eV": -0.25, "atoms_around_the_adatom_A": "Ag 0.00 0.00 0.00; Ti 0.82 1.50 -2.15; Ti 0.82 -1.51 -2.15; Ti -1.78 0.00 -2.14; N 1.68 0.00 -3.24; N -0.91 1.49 -3.23; N -0.91 -1.50 -3.23; Ti 3.40 0.00 -2.12; Ti -1.77 2.98 -2.12; Ti -1.77 -2.99 -2.12"}, "saddle of the hop": {"energy_over_the_lowest_site_eV": 0.082, "nearest_neighbours_A": "1 Ti at 2.66, 1 Ti at 2.68", "height_over_the_clean_slab's_outermost_atom_A": 2.16, "most_displaced_atom_of_the_slab": "Ti, by 0.05 Å", "adatom's_Bader_charge_e": -0.6, "adatom's_Hirshfeld_moment_muB_along_the_top_layer's": 0.07, "change_in_the_work_function_eV": -0.26, "adatom's_rough_share_of_the_motion_along_the_path": 0.99, "atoms_around_the_adatom_A": "Ag 0.00 0.00 0.00; Ti -0.03 1.49 -2.20; Ti -0.03 -1.53 -2.19; Ti 2.53 -0.02 -2.13; Ti -2.61 -0.02 -2.13; N 0.83 -0.02 -3.28; N -1.76 1.47 -3.27; N -1.76 -1.52 -3.26"}, "other site 1": {"energy_over_the_lowest_site_eV": 0.013, "nearest_neighbours_A": "3 Ti at 2.75", "height_over_the_clean_slab's_outermost_atom_A": 2.13, "most_displaced_atom_of_the_slab": "N, by 0.02 Å", "adatom's_Bader_charge_e": -0.58, "adatom's_Hirshfeld_moment_muB_along_the_top_layer's": 0.08, "change_in_the_work_function_eV": -0.25, "atoms_around_the_adatom_A": "Ag 0.00 0.00 0.00; Ti -0.86 1.49 -2.14; Ti 1.73 0.00 -2.14; Ti -0.86 -1.50 -2.14; N 0.00 0.00 -3.26; Ti 1.73 2.98 -2.12; Ti -3.45 0.00 -2.12; Ti 1.73 -2.99 -2.12"}}, "clean_surface": {"work_function_eV": {"rev-vdW-DF2": 4.71, "r²SCAN+rVV10": 4.57, "RPBE": 4.34}, "top_layer's_d_band_centre_from_the_Fermi_level_eV": {"rev-vdW-DF2": {"Ti": 1.06}}, "largest_Hirshfeld_moment_of_an_atom_muB": {"rev-vdW-DF2": 0.62, "r²SCAN+rVV10": 0.79, "RPBE": 0.7}}, "free_atom": {"moment_muB": {"rev-vdW-DF2": 1.0, "r²SCAN+rVV10": 1.0, "RPBE": 1.0}}, "notes_on_the_results": {"doubts": ["For the lowest site, saddle of the hop and other site 1, the program warned in rev-vdW-DF2 that it couldn't confirm the electronic state as the lowest.", "For the saddle of the hop and other site 1, the program warned in r²SCAN+rVV10 that it couldn't confirm the electronic state as the lowest.", "For the lowest site, saddle of the hop and other site 1, the program warned in RPBE that it couldn't confirm the electronic state as the lowest."]}, "run_times": ["r²SCAN+rVV10 relaxation of a clean slab (96 atoms): 1,383 s on 16 vCPUs (AMD EPYC).", "rev-vdW-DF2 relaxation of a clean slab, 2 runs (96 atoms): 55 to 459 s each on 16 vCPUs (AMD EPYC).", "search for sites and paths on the learned potential PET-MAD-S v1.6.0 (97 atoms): 154 s on 8 vCPUs (AMD EPYC).", "rev-vdW-DF2 single points that steer the search in the DFT code, 3 runs (97 atoms): 239 to 348 s each on 16 vCPUs (AMD EPYC, AMD EPYC 9755).", "search for sites and paths on the learned potential PET-MAD-S v1.6.0, corrected to the DFT points so far, 2 runs (97 atoms): 144 to 172 s each on 8 vCPUs (AMD EPYC).", "rev-vdW-DF2 points that settle a minimum, and its search for lower states, in the DFT code, 2 runs (97 atoms): 829 to 1,879 s each on 16 vCPUs (AMD EPYC, AMD EPYC 9755).", "rev-vdW-DF2 points that settle a saddle, and its search for lower states, in the DFT code (97 atoms): 1,044 s on 16 vCPUs (AMD EPYC).", "rev-vdW-DF2 single point of a clean slab, with the search for lower states, in the DFT code (96 atoms): 538 s on 16 vCPUs (AMD EPYC).", "rev-vdW-DF2 states of a free atom in the DFT code (1 atoms): 23 s on 8 vCPUs (AMD EPYC).", "rev-vdW-DF2 single points for the adatom's vibrations in the DFT code, 2 runs (97 atoms): 442 to 588 s each on 16 vCPUs (Intel Xeon, Intel Xeon 6975P-C).", "r²SCAN+rVV10 single point of a clean slab, with the search for lower states, in the DFT code (96 atoms): 1,180 s on 16 vCPUs (AMD EPYC).", "r²SCAN+rVV10 states of a free atom in the DFT code (1 atoms): 38 s on 8 vCPUs (AMD EPYC).", "r²SCAN+rVV10 points that settle a minimum, and its search for lower states, in the DFT code, 2 runs (97 atoms): 1,219 to 6,170 s each on 32 vCPUs (AMD EPYC 9755, Intel Xeon).", "r²SCAN+rVV10 points that settle a saddle, and its search for lower states, in the DFT code (97 atoms): 2,689 s on 32 vCPUs (AMD EPYC 9755).", "RPBE relaxation of a clean slab, 2 runs (96 atoms): 45 to 466 s each on 16 vCPUs (AMD EPYC).", "RPBE single point of a clean slab, with the search for lower states, in the DFT code (96 atoms): 516 s on 16 vCPUs (AMD EPYC).", "RPBE states of a free atom in the DFT code (1 atoms): 11 s on 8 vCPUs (AMD EPYC).", "RPBE points that settle a minimum, and its search for lower states, in the DFT code, 2 runs (97 atoms): 1,336 to 1,524 s each on 16 vCPUs (Intel Xeon).", "RPBE points that settle a saddle, and its search for lower states, in the DFT code (97 atoms): 2,611 s on 16 vCPUs (AMD EPYC)."]}